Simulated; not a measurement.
{"formula": "Sr10MgRu4O20", "space_group": "I4/m", "property": "infrared spectrum", "method": {"name": "r²SCAN, from the harmonic vibrations at Γ and the Born charges, with those charges from Berry phases, and with the electronic permittivity in HSE06", "program": "dft", "known_error": "In our tests of r²SCAN on 200 measured infrared and Raman lines of 41 crystals, half of the frequencies were within 1.6% and nine in ten within 7%, soft ones worst, but no intensity was compared with a measurement; none of those tests was on a magnet."}, "notes": ["In our tests HSE06's electronic permittivity was 5% below the measured one in MnO, and 7 to 25% below PBEsol+U's in four oxides.", "By symmetry, the optical modes are 14Ag + 12Bg + 11Eg, seen in Raman spectra alone; 12Au + 16Eu, seen in infrared spectra alone; and 10Bu, seen in neither.", "Only a few kinds of bond are examined in naming a mode's motion, so it may also stretch others.", "The lines are at their harmonic, transverse frequencies. Stability away from Γ wasn't calculated. Intensities are areas, averaged over directions and for a mole of the formula as it's written. A relative one has the largest as 100, and is null where symmetry forbids the line. Brackets give the direction of the field that is absorbed. Only the main shares of the kinetic energy are given.", "The remaining notes are on the crystal's structure and ground state.", "r²SCAN can choose the wrong magnetic order, or give one to a crystal that really has none."], "caution": "Some of these results are doubtful; see the notes after them.", "structure": {"cell": {"a": 8.677, "c": 12.734}, "sites": [["Sr", "4e", 0, 0, 0.3535], ["Sr", "16i", 0.0971, 0.2926, 0.1468], ["Mg", "2a", 0, 0, 0], ["Ru", "8h", 0.199, 0.6006, 0], ["O", "4c", 0, 0.5, 0], ["O", "4e", 0, 0, 0.1662], ["O", "8h", 0.1009, 0.7923, 0], ["O", "8h", 0.2988, 0.3991, 0], ["O", "16i", 0.1016, 0.2988, 0.3399]], "relaxed_in": "r²SCAN", "starting_structure": "a guess, made by putting other elements into another crystal's structure, and relaxing or resizing it with learned potentials"}, "values": {"infrared_active_lines": 28, "strongest_line_cm-1": 656, "its_intensity_km_per_mol": 12280, "total_intensity_km_per_mol": 53521, "highest_polar_longitudinal_frequency_cm-1": 770, "lines": [{"frequency_cm-1": 81, "symmetry": "Bu", "relative_intensity": null, "raman_active": false, "kinetic_energy": "Sr 64%, O 29%"}, {"frequency_cm-1": 97, "symmetry": "Eg", "relative_intensity": null, "raman_active": true, "kinetic_energy": "Sr 72%, O 19%"}, {"frequency_cm-1": 100, "symmetry": "Au (∥ c)", "relative_intensity": 0, "raman_active": false, "kinetic_energy": "Sr 76%, O 19%"}, {"frequency_cm-1": 104, "symmetry": "Bg", "relative_intensity": null, "raman_active": true, "kinetic_energy": "Sr 97%"}, {"frequency_cm-1": 107, "symmetry": "Eg", "relative_intensity": null, "raman_active": true, "kinetic_energy": "Sr 91%"}, {"frequency_cm-1": 109, "symmetry": "Au (∥ c)", "relative_intensity": 0, "raman_active": false, "kinetic_energy": "Sr 95%"}, {"frequency_cm-1": 111, "symmetry": "Eu (⊥ c)", "relative_intensity": 2, "raman_active": false, "kinetic_energy": "Sr 92%"}, {"frequency_cm-1": 112, "symmetry": "Bu", "relative_intensity": null, "raman_active": false, "kinetic_energy": "Sr 82%"}, {"frequency_cm-1": 113, "symmetry": "Ag", "relative_intensity": null, "raman_active": true, "kinetic_energy": "Sr 97%"}, {"frequency_cm-1": 116, "symmetry": "Eg", "relative_intensity": null, "raman_active": true, "kinetic_energy": "Sr 97%"}, {"frequency_cm-1": 125, "symmetry": "Eu (⊥ c)", "relative_intensity": 1, "raman_active": false, "kinetic_energy": "Sr 87%"}, {"frequency_cm-1": 129, "symmetry": "Ag", "relative_intensity": null, "raman_active": true, "kinetic_energy": "Sr 95%"}, {"frequency_cm-1": 131, "symmetry": "Bg", "relative_intensity": null, "raman_active": true, "kinetic_energy": "Sr 92%"}, {"frequency_cm-1": 138, "symmetry": "Bu", "relative_intensity": null, "raman_active": false, "kinetic_energy": "Sr 67%, O 30%"}, {"frequency_cm-1": 140, "symmetry": "Eu (⊥ c)", "relative_intensity": 20, "raman_active": false, "kinetic_energy": "Sr 55%, Ru 25%, O 20%"}, {"frequency_cm-1": 145, "symmetry": "Eg", "relative_intensity": null, "raman_active": true, "kinetic_energy": "Sr 77%"}, {"frequency_cm-1": 150, "symmetry": "Au (∥ c)", "relative_intensity": 0, "raman_active": false, "kinetic_energy": "O 68%, Sr 31%"}, {"frequency_cm-1": 155, "symmetry": "Bu", "relative_intensity": null, "raman_active": false, "kinetic_energy": "O 58%, Sr 35%"}, {"frequency_cm-1": 158, "symmetry": "Eu (⊥ c)", "relative_intensity": 4, "raman_active": false, "kinetic_energy": "Sr 84%"}, {"frequency_cm-1": 160, "symmetry": "Ag", "relative_intensity": null, "raman_active": true, "kinetic_energy": "Sr 85%"}, {"frequency_cm-1": 164, "symmetry": "Au (∥ c)", "relative_intensity": 0, "raman_active": false, "kinetic_energy": "Sr 55%, O 38%"}, {"frequency_cm-1": 164, "symmetry": "Bg", "relative_intensity": null, "raman_active": true, "kinetic_energy": "Sr 78%, Ru 16%"}, {"frequency_cm-1": 165, "symmetry": "Eg", "relative_intensity": null, "raman_active": true, "kinetic_energy": "O 82%, Sr 17%"}, {"frequency_cm-1": 184, "symmetry": "Eu (⊥ c)", "relative_intensity": 0, "raman_active": false, "kinetic_energy": "O 75%"}, {"frequency_cm-1": 184, "symmetry": "Bu", "relative_intensity": null, "raman_active": false, "kinetic_energy": "Sr 48%, O 37%, Ru 15%"}, {"frequency_cm-1": 186, "symmetry": "Au (∥ c)", "relative_intensity": 7, "raman_active": false, "kinetic_energy": "Sr 54%, Ru 25%, O 20%"}, {"frequency_cm-1": 186, "symmetry": "Bg", "relative_intensity": null, "raman_active": true, "kinetic_energy": "O 47%, Ru 35%, Sr 18%"}, {"frequency_cm-1": 192, "symmetry": "Ag", "relative_intensity": null, "raman_active": true, "kinetic_energy": "Ru 50%, O 41%"}, {"frequency_cm-1": 193, "symmetry": "Eg", "relative_intensity": null, "raman_active": true, "kinetic_energy": "Sr 41%, O 40%, Ru 18%"}, {"frequency_cm-1": 203, "symmetry": "Ag", "relative_intensity": null, "raman_active": true, "kinetic_energy": "Sr 95%"}, {"frequency_cm-1": 211, "symmetry": "Au (∥ c)", "relative_intensity": 2, "raman_active": false, "kinetic_energy": "O 73%, Sr 22%"}, {"frequency_cm-1": 211, "symmetry": "Eu (⊥ c)", "relative_intensity": 4, "raman_active": false, "kinetic_energy": "O 68%, Ru 23%"}, {"frequency_cm-1": 230, "symmetry": "Bg", "relative_intensity": null, "raman_active": true, "kinetic_energy": "O 69%, Ru 26%"}, {"frequency_cm-1": 238, "symmetry": "Eg", "relative_intensity": null, "raman_active": true, "kinetic_energy": "O 88%"}, {"frequency_cm-1": 242, "symmetry": "Ag", "relative_intensity": null, "raman_active": true, "kinetic_energy": "O 55%, Ru 34%"}, {"frequency_cm-1": 253, "symmetry": "Bu", "relative_intensity": null, "raman_active": false, "kinetic_energy": "O 65%, Ru 34%"}, {"frequency_cm-1": 254, "symmetry": "Eu (⊥ c)", "relative_intensity": 24, "raman_active": false, "kinetic_energy": "O 76%, Ru 20%"}, {"frequency_cm-1": 254, "symmetry": "Eg", "relative_intensity": null, "raman_active": true, "kinetic_energy": "O 78%, Ru 21%"}, {"frequency_cm-1": 269, "symmetry": "Bg", "relative_intensity": null, "raman_active": true, "kinetic_energy": "O 74%, Ru 22%"}, {"frequency_cm-1": 283, "symmetry": "Eu (⊥ c)", "relative_intensity": 1, "raman_active": false, "kinetic_energy": "O 90%"}, {"frequency_cm-1": 292, "symmetry": "Au (∥ c)", "relative_intensity": 0, "raman_active": false, "kinetic_energy": "Mg 68%, O 23%"}, {"frequency_cm-1": 293, "symmetry": "Ag", "relative_intensity": null, "raman_active": true, "kinetic_energy": "O 92%"}, {"frequency_cm-1": 307, "symmetry": "Bu", "relative_intensity": null, "raman_active": false, "kinetic_energy": "O 99%"}, {"frequency_cm-1": 320, "symmetry": "Ag", "relative_intensity": null, "raman_active": true, "kinetic_energy": "O 71%, Ru 27%"}, {"frequency_cm-1": 329, "symmetry": "Eu (⊥ c)", "relative_intensity": 18, "raman_active": false, "kinetic_energy": "O 72%, Ru 19%"}, {"frequency_cm-1": 332, "symmetry": "Bg", "relative_intensity": null, "raman_active": true, "kinetic_energy": "O 68%, Ru 30%"}, {"frequency_cm-1": 335, "symmetry": "Au (∥ c)", "relative_intensity": 0, "raman_active": false, "kinetic_energy": "O 90%"}, {"frequency_cm-1": 344, "symmetry": "Bg", "relative_intensity": null, "raman_active": true, "kinetic_energy": "O 75%, Ru 24%"}, {"frequency_cm-1": 345, "symmetry": "Eg", "relative_intensity": null, "raman_active": true, "kinetic_energy": "O 92%"}, {"frequency_cm-1": 346, "symmetry": "Eu (⊥ c)", "relative_intensity": 32, "raman_active": false, "kinetic_energy": "O 74%, Ru 20%"}, {"frequency_cm-1": 358, "symmetry": "Bu", "relative_intensity": null, "raman_active": false, "kinetic_energy": "O 95%"}, {"frequency_cm-1": 369, "symmetry": "Ag", "relative_intensity": null, "raman_active": true, "kinetic_energy": "O 73%, Ru 26%"}, {"frequency_cm-1": 375, "symmetry": "Au (∥ c)", "relative_intensity": 28, "raman_active": false, "kinetic_energy": "O 68%, Ru 26%"}, {"frequency_cm-1": 379, "symmetry": "Bu", "relative_intensity": null, "raman_active": false, "kinetic_energy": "O 93%"}, {"frequency_cm-1": 384, "symmetry": "Eu (⊥ c)", "relative_intensity": 3, "raman_active": false, "kinetic_energy": "O 72%, Mg 22%"}, {"frequency_cm-1": 388, "symmetry": "Au (∥ c)", "relative_intensity": 11, "raman_active": false, "kinetic_energy": "O 92%"}, {"frequency_cm-1": 389, "symmetry": "Eg", "relative_intensity": null, "raman_active": true, "kinetic_energy": "O 96%"}, {"frequency_cm-1": 403, "symmetry": "Ag", "relative_intensity": null, "raman_active": true, "kinetic_energy": "O 81%, Ru 18%"}, {"frequency_cm-1": 427, "symmetry": "Eu (⊥ c)", "relative_intensity": 18, "raman_active": false, "kinetic_energy": "Mg 47%, O 44%"}, {"frequency_cm-1": 436, "symmetry": "Bg", "relative_intensity": null, "raman_active": true, "kinetic_energy": "O 72%, Ru 27%"}, {"frequency_cm-1": 449, "symmetry": "Ag", "relative_intensity": null, "raman_active": true, "kinetic_energy": "O 85%"}, {"frequency_cm-1": 457, "symmetry": "Au (∥ c)", "relative_intensity": 5, "raman_active": false, "kinetic_energy": "O 97%"}, {"frequency_cm-1": 470, "symmetry": "Eu (⊥ c)", "relative_intensity": 37, "raman_active": false, "kinetic_energy": "O 88%", "motion": "stretches Ru–O"}, {"frequency_cm-1": 475, "symmetry": "Au (∥ c)", "relative_intensity": 28, "raman_active": false, "kinetic_energy": "O 91%", "motion": "stretches Ru–O"}, {"frequency_cm-1": 505, "symmetry": "Bu", "relative_intensity": null, "raman_active": false, "kinetic_energy": "O 87%", "motion": "stretches Ru–O"}, {"frequency_cm-1": 508, "symmetry": "Eg", "relative_intensity": null, "raman_active": true, "kinetic_energy": "O 87%", "motion": "stretches Ru–O"}, {"frequency_cm-1": 518, "symmetry": "Bg", "relative_intensity": null, "raman_active": true, "kinetic_energy": "O 99%", "motion": "stretches Ru–O"}, {"frequency_cm-1": 554, "symmetry": "Ag", "relative_intensity": null, "raman_active": true, "kinetic_energy": "O 100%", "motion": "stretches Ru–O"}, {"frequency_cm-1": 656, "symmetry": "Eu (⊥ c)", "relative_intensity": 100, "raman_active": false, "kinetic_energy": "O 91%", "motion": "stretches Ru–O"}, {"frequency_cm-1": 662, "symmetry": "Bg", "relative_intensity": null, "raman_active": true, "kinetic_energy": "O 89%", "motion": "stretches Ru–O"}, {"frequency_cm-1": 695, "symmetry": "Eu (⊥ c)", "relative_intensity": 77, "raman_active": false, "kinetic_energy": "O 96%", "motion": "stretches Ru–O"}, {"frequency_cm-1": 700, "symmetry": "Ag", "relative_intensity": null, "raman_active": true, "kinetic_energy": "O 95%", "motion": "stretches Ru–O"}, {"frequency_cm-1": 766, "symmetry": "Eu (⊥ c)", "relative_intensity": 12, "raman_active": false, "kinetic_energy": "O 97%", "motion": "stretches Ru–O"}, {"frequency_cm-1": 786, "symmetry": "Bg", "relative_intensity": null, "raman_active": true, "kinetic_energy": "O 98%", "motion": "stretches Ru–O"}, {"frequency_cm-1": 802, "symmetry": "Ag", "relative_intensity": null, "raman_active": true, "kinetic_energy": "O 94%", "motion": "stretches Ru–O"}]}, "ground_state": {"method": "r²SCAN", "program": "dft", "energy_above_hull_meV_per_atom": 0, "magnetic_order": "antiferromagnetic"}, "notes_on_the_results": {"notes": ["For one entry of the Born tensor of the site O1, r²SCAN gives 1.89 e and HSE06 gives 32.87 e. So large a difference is rare in our runs, and either calculation's Born charges may be far off, as may any figure that rests on them.", "The Born charges, as means over directions and each element's atoms, are 2.52 for Sr, 3.21 for Mg, 5.53 for Ru and −2.53 for O. A line's dipole needn't follow from the mean Born charges, since their principal values run from 1.28 to 3.39 for Sr, from 1.99 to 3.82 for Mg, from 2.92 to 9.34 for Ru and from −8.86 to 2.70 for O.", "The remaining notes are on the crystal's structure and ground state.", "Against the structure on which the magnetic orders were first compared, the lowest one's relaxation strains the crystal by up to 1.1%.", "Without a U, the gap in r²SCAN of a compound with moments on an open d shell can be several times too narrow.", "The ground state leaves out spin–orbit coupling, which is strong on Ru, and can change or remove the moments, and with them the order and any gap."]}, "run_times": {"this_property": ["r²SCAN finite-difference Γ-point phonons with their ground state (35 atoms, 75 k-points, spin-polarised): 65 min on 16 vCPUs (Intel Xeon).", "r²SCAN single point with Berry-phase polarisation, 35 runs (35 atoms, 5×5×5 k-mesh, spin-polarised): 39 s to 3.9 min each on 16 vCPUs, summing to 65 min.", "HSE06 single point (35 atoms, 16 k-points, spin-polarised): 51 s on 16 vCPUs (AMD EPYC).", "HSE06 DFPT permittivity and Born charges with their ground state (35 atoms, 16 k-points, further k-points of its own for the field's response, spin-polarised): 40 min on 32 vCPUs (Intel Xeon).", "Together these used 56 vCPU-hours."]}}